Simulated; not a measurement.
{"formula": "YBi(PO4)2", "space_group": "I-4m2", "property": "point defect", "of": {"defect": "interstitial Bi"}, "method": {"name": "DD-RSH-CAM supercell at one k-point, with the atoms held where r²SCAN left them after a search in PBEsol, and corrected for its size", "program": "VASP 6.6.1, with our DFT code for the band gap and the permittivities, and pydefect 0.10.1 for the correction"}, "notes": ["Charges from +3 to −3 were calculated, in a supercell of 72 atoms whose images lie 9.9 Å apart. There, at one mean-value k-point, away from Γ, VASP relaxed 23 defect structures with PBEsol, and then, with r²SCAN, the best at each charge that the defect held. A relaxation stops, often at its first step in the second functional, once it is predicted to gain under 4 meV more in the first or 8 meV in the second, and that gain is counted. One that runs out of steps may have up to 50 meV left. The size correction (after Kumagai and Oba) uses a static permittivity of 13.4 to 16.6 by axis.", "VASP then ran DD-RSH-CAM on seven of the defect's structures and on the perfect cell, with the atoms held. Those are the states that were stable in r²SCAN or might become so, and the hybrid hasn't tested any other charge. The valence-band top is the perfect cell's highest level, moved by r²SCAN's step from its k-point to the true top, and the gap of 7.7 eV is DD-RSH-CAM's by our DFT code. These values leave out spin–orbit coupling, which narrows the ground state's gap by 1.26 eV. DD-RSH-CAM's share of exact exchange falls from 100% at short range to 28% at long range, which is the inverse of the crystal's electronic permittivity, and is half way between at 0.3 Å.", "The search stops at a charge of +3, though the defect has more electrons to lose. So a level may be missing where the Fermi level is low.", "Each charge's spin was chosen at a k-point that splits degenerate levels, and in PBEsol unless another came close there, so a higher one may be the true one. Only its likeliest places were calculated, so a lower one may have been missed. Only the nearest neighbours are listed, so longer bonds may be left out.", "The remaining notes are on the crystal's structure and ground state.", "With spin–orbit coupling a gap in r²SCAN is usually too narrow, so it needn't be nearer the real one than the gap without."], "caution": "Some of these results are doubtful; see the notes after them.", "structure": {"cell": {"a": 7.015, "c": 6.11}, "sites": [["Y", "2a", 0, 0, 0], ["Bi", "2c", 0, 0.5, 0.25], ["P", "2b", 0, 0, 0.5], ["P", "2d", 0, 0.5, 0.75], ["O", "8i", 0.1696, 0, 0.6606], ["O", "8i", 0.3247, 0, 0.0966]], "relaxed_in": "r²SCAN", "starting_structure": "a calculated one, made by putting other elements into a structure from the Materials Project or the Crystallography Open Database and relaxing it with the learned potential PET-OMat"}, "values": {"host_band_gap_eV": 7.66, "stable_charges": [3, 2, 1, -1, -2, -3], "further_charges_may_be_stable": true, "transition_levels": [{"charges": "+3/+2", "above_valence_band_eV": 3.83, "below_conduction_band_eV": 3.83}, {"charges": "+2/+1", "above_valence_band_eV": 4.08, "below_conduction_band_eV": 3.57}, {"charges": "+1/-1", "above_valence_band_eV": 4.83, "below_conduction_band_eV": 2.83}, {"charges": "-1/-2", "above_valence_band_eV": 5.89, "below_conduction_band_eV": 1.76}, {"charges": "-2/-3", "above_valence_band_eV": 5.91, "below_conduction_band_eV": 1.74}]}, "ground_state": {"method": "r²SCAN", "program": "our DFT code", "energy_above_hull_meV_per_atom": 22, "magnetic_order": "none"}, "notes_on_the_results": {"notes": ["As the Fermi level rises through the gap, the defect's charge goes from +3 to +2, then +1, then −1, then −2, then −3. (+3/+2) lies 3.83 eV above the valence-band top and 3.83 eV below the conduction-band bottom. (+2/+1) lies 4.08 eV above the valence-band top and 3.57 eV below the conduction-band bottom. (+1/−1) lies 4.83 eV above the valence-band top and 2.83 eV below the conduction-band bottom. It takes more than one electron at once, but there the charge 0 lies 0.03 eV higher, so near that a negative U isn't shown. (−1/−2) lies 5.89 eV above the valence-band top and 1.76 eV below the conduction-band bottom. (−2/−3) lies 5.91 eV above the valence-band top and 1.74 eV below the conduction-band bottom.", "Counting from the valence-band top, the study from r²SCAN's energies, in HSE06's gap of 6.2 eV, has (+3/+2) at 2.91 eV; (+2/+1) at 3.19 eV; (+1/0) at 3.97 eV; (0/−1) at 4.07 eV; (−1/−2) at 5.07 eV; (−2/−3) at 5.15 eV. That puts (+3/+2) 3.34 eV, (+2/+1) 3.05 eV, (+1/0) 2.27 eV, (0/−1) 2.17 eV, (−1/−2) 1.18 eV and (−2/−3) 1.09 eV below HSE06's conduction-band bottom.", "At a charge of +3, it has 6 O at 2.24 to 2.44 Å. At a charge of +2, with one unpaired electron and 49% of the atoms' spin on one Bi, it has 6 O at 2.30 to 2.47 Å. At a charge of +1, it has 6 O at 2.34 to 2.63 Å, and 3 O atoms have moved 0.7 to 0.8 Å away from it. At a charge of −1, it has 4 O at 2.41 to 2.72 Å and 2 P at 2.85 to 2.93 Å, and 4 O atoms have moved 0.7 to 0.8 Å away from it. At a charge of −2, with one unpaired electron and 68% of the atoms' spin on two Bi, it has 6 O at 2.61 to 3.08 Å, 2 Bi at 2.92 to 3.12 Å, 2 Y at 2.99 to 3.09 Å and 2 P at 3.03 Å, and 3 O atoms have moved 0.8 to 1.0 Å away from it.", "The charge −2 is stable by only 0.01 eV, which is within this method's error, so it may not be stable at all. In the study in r²SCAN, the last electron at a charge of −3 is bound hardly more deeply, if at all, than one that traps itself in the perfect crystal, which gains 0.95 eV with its self-interaction avoided. So it may belong or pass to the host, and that charge may not be stable. In our tests on nine oxides of Zn, Cd or main-group metals, DD-RSH-CAM's gap was always wider than the measured one, by 0.7 eV on average. So this gap may be too wide, and levels may lie nearer one edge or both than is given.", "The remaining notes are on the crystal's structure and ground state.", "Without spin–orbit coupling, a wide gap in r²SCAN of an oxide of Bi is typically within about 10% of the measured edge of absorption."], "on_the_method": {"known_error": "This sort of defect wasn't checked systematically, but donors' levels deeper than 0.1 eV were 0.4 eV from measured ones on average, and anion vacancies' 0.2 eV."}}, "run_times": {"this_property": ["Our DFT code, r²SCAN DFPT permittivity and Born charges with their ground state (12 atoms, 4×4×4 k-mesh, further k-points of its own for the field's response): 25 s on 4 vCPUs (AMD EPYC).", "Our DFT code, RPA@r²SCAN dielectric matrix at one q-point with its ground state (12 atoms, 4 k-points, 627 empty bands, 150 eV screening cutoff): 8 s on 16 vCPUs (AMD EPYC).", "Our DFT code, DD-RSH-CAM single point (12 atoms, 32 k-points): 19 s on 16 vCPUs (Intel Xeon).", "Our DFT code, DD-RSH-CAM's screened stand-in single point with band energies (12 atoms, 32 k-points, bands at 2 k-points): 32 s on 16 vCPUs (Intel Xeon).", "Our DFT code, r²SCAN single point (12 atoms, 4×4×4 k-mesh): 8 s on 4 vCPUs (AMD EPYC).", "Our DFT code, HSE06 single point with band energies (12 atoms, 32 k-points, bands at 2 k-points): 12 s on 16 vCPUs (AMD EPYC).", "Our DFT code, r²SCAN single point with band energies (12 atoms, 5×5×5 k-mesh, bands at 4 k-points): 9 s on 4 vCPUs (Intel Xeon).", "Our DFT code, r²SCAN DFPT Γ-point phonons, permittivity and Born charges with their ground state (12 atoms, 4×4×4 k-mesh, further k-points of its own for the field's response): 21 s on 16 vCPUs (AMD EPYC).", "pydefect, finite-size charge corrections, 33 runs: 1 to 3 s each on 4 vCPUs, summing to 64 s.", "Its runs, timed or not, include those on the perfect crystal, and the semilocal search for the defect's structures."]}}